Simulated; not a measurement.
{"material": "amorphous SiO₂/largely crystalline HfO₂ with an oxide layer of 75% Dy and 25% Ge", "family": "dipole layers between amorphous silica and largely crystalline hafnia", "design": {"dopant": "Ge", "codopant": "Dy", "share": 75}, "added_cations_1e14_per_cm2": {"Dy": 5.44, "Ge": 1.81}, "method": "Learned potentials made this structure. NEP89 quenched the two films, and PET-MAD relaxed them, and then, with every mass set to 25 u, melted the middle of the stack at 5000 K, held it at 3200 K for 4.5 ps, cooled it to 1400 K in 9 ps and then to 100 K, and relaxed it. r²SCAN in our DFT code at 500 eV (PAW, Γ point, dipole correction) then relaxed it for up to 12 steps, towards 0.12 eV/Å. Atoms tagged 0 stayed where the potentials put them, and those tagged 2 moved as one body. The undoped stacks' and crystalline oxides' values were calculated beforehand in our DFT code, with the same PAW files. A threshold shift is the vacuum step of a blank, which is the same stack with a layer of HfO₂, less this stack's. The learned potential is poor for open 4f shells, so it melted Y in place of Dy, and only the DFT relaxation tells the two apart. There Dy is trivalent, with its 4f electrons held in the core, so their levels are left out of the gap.", "check_against_measurements": "This method missed its check: for six elements, differences between mean shifts were 0.32 V off, where 0.25 was allowed and predicting no change gives 0.44. That supports a large change's direction, and not its size. The other quantities are unchecked. Measured with Dy alone, in other stacks: about −0.25 V from a 1 nm cap, of which an unknown share reached the interface (Van Elshocht et al., Journal of Vacuum Science and Technology B 27, 209, 2009). No measured shift was compared for Ge.", "limits": "There is no silicon channel, gate metal or fixed charge, and the layer was put at the interface by hand. The potentials have no explicit long-range electrostatics. PET-MAD's energies favour large dipoles more than r²SCAN's do, so it probably exaggerates differences between layers. The slab's free faces can set its gap. The melt's height is fixed by an assumed volume for each oxide, which the added thickness mostly repeats.", "note": "This is one small glass. Its step scatters from glass to glass by 0.6 to 1.2 V, depending on the layer, so only the mean of many is a prediction. A state's shares are as our DFT code divides it among the atoms, and another division would give other shares.", "caution": "Some of these results are doubtful; see the notes after them.", "zero_of_the_shifts": "The blank only adds HfO₂ to HfO₂, which should shift nothing, yet its vacuum step lies 0.26 ± 0.05 V from that of the stack with no layer, for an unknown cause. So the zero of these shifts is unsure by about that much, and those from the blank were mostly more negative than the measured ones.", "threshold_shift_of_all_cells_V": {"mean": -0.312, "standard_error": 0.073, "cells": 125, "mean_from_the_stack_with_no_layer": -0.043}, "r2SCAN": {"vacuum_step_hafnia_less_silica_eV": -2.223, "slab_gap_eV": 3.869, "highest_filled_state_shares": {"O": 0.94, "Si": 0.0, "Hf": 0.04, "Ge": 0.0, "Dy": 0.01}, "lowest_empty_state_shares": {"O": 0.42, "Si": 0.0, "Hf": 0.58, "Ge": 0.0, "Dy": 0.0}, "threshold_shift_V": 0.224, "largest_force_left_eV_per_angstrom": 0.119, "dopants": {"Dy": {"effective_coordination_number": 5.05, "oxygen_bond_angstrom": 2.256, "share_of_its_oxygens_on_Si": 0.15, "share_of_its_oxygens_on_Hf": 0.77}, "Ge": {"effective_coordination_number": 3.95, "oxygen_bond_angstrom": 1.756, "share_of_its_oxygens_on_Si": 0.12, "share_of_its_oxygens_on_Hf": 0.5}}, "Si_O_Si_bridges": 46, "oxygens_on_one_Si": 4, "O_O_bonds": 0}, "HSE06_on_that_structure": {"vacuum_step_hafnia_less_silica_eV": -2.399, "slab_gap_eV": 4.824}, "structure_from_the_learned_potentials": {"cell_angstrom": [10.5, 10.5, 29.0], "elements": "O O O O Si O O Si O O O Si O O Si O O Si O O O O O O O O O O Si O Si O Si O O Si O Si O O O O Si O Si O O Si O O Si Si Si O O Si O O O O O Si Si O Si Si O Si Si Si O O O O O O O O O O O Hf Hf O Hf Hf O O O O O O O O O O O O O Hf O Hf O Hf O O O Hf O O O O Hf O O O O O Hf O Hf O Hf Hf Hf Hf Hf Hf Hf Hf O O O Hf Hf O O Hf O O O Hf O Hf O O O O Ge Dy Ge O O Dy O Dy O Dy O Dy Dy O O O O", "tags": "101111010100111100110011010010011000100010010101010101110000000101001001112111112221212111222121222222121211122211112212112111112122122222221112111111111111111111111", "positions_angstrom": [[0.739, 1.762, 9.749], [8.316, 8.392, 5.276], [4.874, 3.88, 11.569], [1.412, 0.23, 11.872], [1.664, 1.652, 12.627], [7.392, 4.584, 16.724], [6.318, 6.711, 5.097], [4.612, 2.311, 11.496], [1.421, 1.264, 5.351], [6.554, 0.343, 9.949], [6.534, 1.057, 5.776], [5.37, 5.598, 5.789], [4.103, 9.617, 10.002], [4.253, 5.379, 9.597], [8.568, 8.816, 11.35], [0.477, 2.666, 12.022], [9.181, 1.003, 5.418], [1.27, 0.757, 8.648], [7.714, 9.988, 12.102], [8.669, 1.641, 11.025], [0.269, 9.429, 5.552], [5.67, 9.144, 5.584], [7.855, 7.418, 11.869], [3.144, 7.54, 8.698], [2.613, 5.385, 7.392], [6.708, 5.423, 10.457], [7.86, 4.992, 7.954], [8.038, 2.604, 7.134], [5.154, 5.35, 10.967], [3.978, 0.631, 5.552], [2.709, 4.539, 6.008], [9.13, 6.151, 9.934], [2.746, 8.753, 9.701], [3.137, 3.019, 6.305], [5.168, 0.045, 7.85], [8.206, 8.943, 8.176], [1.539, 9.742, 9.193], [0.126, 0.5, 5.935], [1.202, 4.577, 5.416], [2.591, 0.856, 7.721], [3.229, 2.045, 12.287], [9.595, 8.329, 7.598], [6.825, 8.054, 5.859], [5.007, 6.46, 12.102], [2.78, 1.459, 6.22], [4.419, 1.73, 9.969], [8.992, 4.563, 5.614], [8.063, 5.937, 11.138], [10.44, 6.802, 5.624], [6.024, 1.621, 12.095], [10.389, 5.257, 6.096], [1.178, 9.144, 12.076], [3.793, 6.082, 8.233], [10.111, 8.83, 11.72], [9.548, 3.681, 9.766], [7.256, 0.86, 11.316], [3.939, 5.173, 5.12], [8.042, 10.459, 7.611], [7.034, 8.044, 7.488], [0.086, 0.824, 7.547], [4.993, 6.322, 7.19], [9.786, 8.22, 5.982], [7.77, 4.099, 6.604], [8.311, 8.892, 9.764], [9.235, 4.966, 8.823], [5.021, 0.312, 9.42], [6.305, 4.276, 5.946], [5.329, 0.082, 6.226], [10.07, 2.445, 10.674], [7.97, 1.132, 6.499], [10.423, 5.112, 7.731], [2.138, 8.244, 11.114], [9.316, 3.816, 14.818], [8.67, 5.408, 18.798], [5.73, 6.999, 23.848], [2.436, 8.666, 16.06], [5.714, 5.002, 18.663], [9.958, 3.406, 20.342], [3.953, 10.251, 20.201], [7.074, 10.052, 19.931], [8.492, 1.748, 22.086], [1.772, 8.745, 23.475], [4.358, 10.496, 22.375], [3.43, 0.859, 16.915], [9.606, 3.498, 22.375], [7.079, 5.332, 19.999], [5.77, 5.243, 21.892], [8.365, 1.862, 18.52], [9.936, 10.363, 20.184], [3.584, 3.585, 17.598], [8.172, 6.994, 23.901], [2.92, 10.496, 23.899], [3.243, 5.246, 22.087], [8.101, 6.462, 14.628], [0.479, 6.998, 23.847], [7.222, 3.473, 20.499], [5.73, 3.495, 23.85], [0.522, 8.744, 21.89], [2.92, 3.495, 23.903], [1.772, 5.245, 23.475], [8.171, 10.495, 23.899], [7.024, 8.745, 23.476], [1.754, 1.16, 19.265], [1.772, 1.744, 23.475], [4.362, 7.036, 20.26], [0.52, 5.246, 21.888], [1.594, 8.636, 18.913], [1.737, 9.802, 20.233], [0.267, 3.541, 17.889], [3.243, 1.747, 22.086], [8.494, 8.745, 22.086], [8.492, 5.247, 22.085], [8.669, 8.737, 19.731], [10.207, 9.118, 15.49], [7.044, 7.46, 19.796], [5.266, 8.753, 15.01], [8.171, 3.497, 23.902], [5.77, 1.738, 21.893], [4.04, 7.545, 16.198], [0.52, 1.737, 21.891], [5.446, 4.394, 16.643], [8.668, 8.664, 17.73], [7.023, 1.744, 23.477], [5.374, 8.764, 19.638], [3.768, 5.261, 19.401], [10.461, 5.191, 19.67], [10.351, 1.932, 18.936], [6.94, 1.647, 19.885], [4.357, 3.497, 22.379], [3.607, 1.872, 18.665], [2.92, 6.995, 23.9], [5.771, 8.744, 21.892], [4.026, 3.402, 20.222], [9.608, 10.497, 22.374], [7.023, 5.246, 23.477], [3.243, 8.746, 22.085], [0.48, 3.498, 23.844], [4.358, 6.998, 22.376], [5.73, 10.497, 23.848], [0.479, 10.496, 23.847], [5.554, 1.413, 18.521], [1.006, 7.437, 14.973], [7.76, 0.31, 16.06], [9.608, 6.996, 22.373], [10.319, 0.722, 17.128], [5.328, 5.97, 15.399], [5.105, 8.796, 17.697], [2.585, 6.249, 15.252], [9.174, 9.95, 16.584], [1.629, 0.126, 15.787], [9.225, 5.255, 13.871], [0.137, 6.332, 16.576], [1.541, 1.536, 14.214], [1.81, 4.902, 16.821], [3.733, 6.101, 17.567], [8.195, 2.651, 16.239], [8.474, 4.906, 12.307], [6.174, 7.191, 13.736], [9.767, 7.094, 20.322], [8.538, 6.437, 16.792], [5.491, 0.22, 16.33], [1.523, 8.821, 13.596], [5.959, 2.549, 15.944], [0.172, 6.172, 13.661], [1.8, 5.378, 19.086]]}, "structure_after_r2SCAN": {"cell_angstrom": [10.5, 10.5, 29.0], "elements": "O O O O Si O O Si O O O Si O O Si O O Si O O O O O O O O O O Si O Si O Si O O Si O Si O O O O Si O Si O O Si O O Si Si Si O O Si O O O O O Si Si O Si Si O Si Si Si O O O O O O O O O O O Hf Hf O Hf Hf O O O O O O O O O O O O O Hf O Hf O Hf O O O Hf O O O O Hf O O O O O Hf O Hf O Hf Hf Hf Hf Hf Hf Hf Hf O O O Hf Hf O O Hf O O O Hf O Hf O O O O Ge Dy Ge O O Dy O Dy O Dy O Dy Dy O O O O", "tags": "101111010100111100110011010010011000100010010101010101110000000101001001112111112221212111222121222222121211122211112212112111112122122222221112111111111111111111111", "positions_angstrom": [[0.74, 1.75, 9.76], [8.316, 8.392, 5.276], [4.875, 3.848, 11.56], [1.386, 0.198, 11.911], [1.643, 1.631, 12.642], [7.077, 4.406, 16.604], [6.318, 6.711, 5.097], [4.594, 2.281, 11.498], [1.421, 1.264, 5.351], [6.547, 0.338, 9.946], [6.534, 1.057, 5.776], [5.37, 5.598, 5.789], [4.111, 9.601, 10.024], [4.192, 5.31, 9.574], [8.53, 8.787, 11.352], [0.469, 2.653, 12.024], [9.181, 1.003, 5.418], [1.27, 0.757, 8.648], [7.704, 9.981, 12.104], [8.667, 1.625, 11.026], [0.269, 9.429, 5.552], [5.67, 9.144, 5.584], [7.807, 7.394, 11.875], [3.154, 7.531, 8.735], [2.613, 5.385, 7.392], [6.623, 5.48, 10.393], [7.86, 4.992, 7.954], [8.038, 2.604, 7.134], [5.088, 5.318, 10.932], [3.978, 0.631, 5.552], [2.709, 4.539, 6.008], [9.098, 6.133, 9.952], [2.744, 8.747, 9.729], [3.137, 3.019, 6.305], [5.168, 0.045, 7.85], [8.206, 8.943, 8.176], [1.552, 9.744, 9.206], [0.126, 0.5, 5.935], [1.202, 4.577, 5.416], [2.591, 0.856, 7.721], [3.219, 2.011, 12.314], [9.595, 8.329, 7.598], [6.825, 8.054, 5.859], [4.877, 6.422, 12.063], [2.78, 1.459, 6.22], [4.396, 1.708, 9.973], [8.992, 4.563, 5.614], [7.98, 5.926, 11.111], [10.44, 6.802, 5.624], [6.013, 1.6, 12.089], [10.389, 5.257, 6.096], [1.132, 9.115, 12.103], [3.793, 6.082, 8.233], [10.08, 8.79, 11.71], [9.547, 3.673, 9.764], [7.252, 0.848, 11.307], [3.939, 5.173, 5.12], [8.042, 10.459, 7.611], [7.034, 8.044, 7.488], [0.086, 0.824, 7.547], [4.993, 6.322, 7.19], [9.786, 8.22, 5.982], [7.77, 4.099, 6.604], [8.282, 8.877, 9.768], [9.235, 4.966, 8.823], [5.014, 0.298, 9.42], [6.305, 4.276, 5.946], [5.329, 0.082, 6.226], [10.065, 2.438, 10.671], [7.97, 1.132, 6.499], [10.423, 5.112, 7.731], [2.136, 8.249, 11.155], [9.055, 3.648, 14.782], [8.413, 5.024, 18.703], [5.438, 6.651, 23.769], [2.167, 8.42, 16.098], [5.465, 4.618, 18.618], [9.701, 3.076, 20.267], [3.671, 9.896, 20.132], [6.813, 9.722, 19.888], [8.201, 1.399, 22.007], [1.481, 8.396, 23.396], [4.067, 10.147, 22.296], [3.151, 0.587, 16.85], [9.315, 3.149, 22.296], [6.836, 4.983, 19.924], [5.479, 4.894, 21.813], [8.092, 1.587, 18.431], [9.643, 10.055, 20.118], [3.281, 3.31, 17.574], [7.88, 6.645, 23.822], [2.629, 10.147, 23.82], [2.952, 4.898, 22.008], [7.896, 6.297, 14.617], [0.188, 6.649, 23.768], [6.966, 3.134, 20.473], [5.438, 3.147, 23.771], [0.231, 8.395, 21.81], [2.629, 3.147, 23.823], [1.48, 4.897, 23.395], [7.88, 10.146, 23.82], [6.733, 8.396, 23.397], [1.476, 0.856, 19.208], [1.481, 1.395, 23.396], [4.1, 6.699, 20.173], [0.229, 4.898, 21.809], [1.204, 8.332, 18.858], [1.441, 9.481, 20.172], [0.043, 3.287, 17.861], [2.952, 1.398, 22.007], [8.203, 8.396, 22.006], [8.2, 4.898, 22.006], [8.41, 8.423, 19.654], [9.918, 8.892, 15.389], [6.79, 7.126, 19.659], [4.982, 8.6, 14.968], [7.88, 3.148, 23.823], [5.479, 1.389, 21.814], [3.799, 7.321, 16.128], [0.228, 1.388, 21.812], [5.146, 4.217, 16.556], [8.421, 8.444, 17.651], [6.732, 1.395, 23.398], [5.115, 8.434, 19.575], [3.504, 4.922, 19.305], [10.212, 4.853, 19.579], [10.096, 1.643, 18.837], [6.687, 1.316, 19.811], [4.066, 3.148, 22.3], [3.316, 1.571, 18.591], [2.629, 6.646, 23.821], [5.48, 8.395, 21.813], [3.722, 3.076, 20.156], [9.317, 10.148, 22.294], [6.732, 4.897, 23.398], [2.952, 8.397, 22.006], [0.189, 3.149, 23.765], [4.067, 6.649, 22.297], [5.439, 10.148, 23.769], [0.188, 10.147, 23.768], [5.267, 1.082, 18.494], [0.772, 7.252, 14.932], [7.494, 0.103, 15.989], [9.317, 6.648, 22.294], [10.09, 0.48, 17.024], [5.115, 5.834, 15.3], [4.842, 8.523, 17.643], [2.333, 6.04, 15.193], [8.91, 9.739, 16.498], [1.398, -0.11, 15.639], [9.004, 5.095, 13.841], [-0.113, 6.11, 16.503], [1.474, 1.5, 14.226], [1.56, 4.659, 16.742], [3.572, 5.759, 17.443], [7.868, 2.462, 16.174], [8.286, 4.825, 12.253], [6.006, 7.107, 13.715], [9.455, 6.734, 20.239], [8.296, 6.221, 16.769], [5.221, -0.022, 16.301], [1.386, 8.767, 13.65], [5.652, 2.334, 15.943], [-0.051, 6.013, 13.602], [1.548, 5.156, 18.984]]}, "notes_on_the_results": {"known_limit": "Where our DFT code holds a lanthanide's 4f shell in the core, it uses pslibrary's PAW files with an added f projector. That projector was set by agreement with VASP, so a repeat in VASP isn't wholly independent. "}, "run_times": ["melt and quench of 2 cells with the learned potential PET-MAD, 64 runs (165 atoms): 2,456 to 5,057 s each on 4 vCPUs (AMD EPYC, Intel Xeon).", "r²SCAN relaxation in our DFT code, 128 runs (165 atoms): 150 to 1,393 s each on 16 vCPUs (AMD EPYC, Intel Xeon).", "HSE06 single point in our DFT code, 3 runs (165 atoms): 461 to 1,679 s each on 16 vCPUs (AMD EPYC, Intel Xeon)."]}